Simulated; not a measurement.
{"formula": "SrFe3(P2O7)2", "space_group": "P2_1/c", "property": "phonon spectrum", "method": {"name": "harmonic phonons by finite displacements in r²SCAN+U", "program": "The DFT code for the forces and phonopy 4.13 for the interpolation, with our own scripts for the force constants and sums", "known_error": "In our tests of r²SCAN on magnetic insulators, mostly with a U, the highest optical frequency at Γ, without any longitudinal shift, was typically 1% from the measured one and at worst 35% (17 crystals), and the entropy, which lacks the spins' part, up to 22% too low (4)."}, "notes": ["The force constants are from frozen waves at 8 distinct wavevectors, on a superlattice that is at least 15 Å across.", "The LO–TO splitting is from Born charges and ε∞ found by perturbation theory with PBEsol+U, on the crystal as relaxed in PBEsol+U, with a U of 3.5 eV on Fe, so the longitudinal modes and the highest frequency are less sure than the rest.", "The optical frequencies at Γ are without the shift of the longitudinal modes.", "The sums over the modes are given whether or not the crystal survives to each temperature, and leave out anharmonicity, thermal expansion and the spins' part.", "An instability between the calculated wavevectors could be missed, as could a weak one to a uniform strain.", "The Debye temperature is that of a Debye spectrum with the same mean frequency, and can lie far from the usual one, which rests on the sound waves.", "The dispersion's lines are in the reciprocal axes of the conventional cell, and run from Γ up to the wave that doubles the primitive cell. A point with * is interpolated, which is least sure for the lowest branches, and can make a real mode imaginary. At ζ = 0 the longitudinal modes have their shift for that direction. Only the lowest and the highest modes are listed, and … stands for the rest.", "Wavevectors q are in the reciprocal axes of the conventional cell.", "The remaining notes are on the crystal's structure and ground state.", "In our tests on oxides, the gap in r²SCAN with a U missed measured ones by 0.5 eV on average, and was about as often too wide as too narrow.", "r²SCAN+U can choose the wrong magnetic order, or give one to a crystal that really has none."], "structure": {"cell": {"a": 7.569, "b": 7.756, "c": 9.605, "beta": 112.14}, "sites": [["Sr", "2a", 0, 0, 0], ["Fe", "2b", 0.5, 0, 0], ["Fe", "4e", 0.3104, 0.1236, 0.4715], ["P", "4e", 0.1026, 0.0544, 0.7033], ["P", "4e", 0.3875, 0.7048, 0.1932], ["O", "4e", 0.0971, 0.5108, 0.8049], ["O", "4e", 0.1171, 0.1789, 0.5876], ["O", "4e", 0.184, 0.6302, 0.1794], ["O", "4e", 0.2245, 0.1116, 0.865], ["O", "4e", 0.3416, 0.6246, 0.6099], ["O", "4e", 0.4713, 0.578, 0.1141], ["O", "4e", 0.5002, 0.7163, 0.3618]], "relaxed_in": "r²SCAN+U (U = 2.5 eV on Fe)", "starting_structure": "a calculated one from the Materials Project"}, "values": {"has_imaginary_modes": false, "highest_frequency_cm-1": 1224, "optical_frequencies_at_gamma_cm-1": [78, 87, 98, 99, 108, 110, 113, 122, 131, 133, 136, 137, 141, 141, 143, 146, 151, 157, 157, 163, 167, 172, 178, 179, 179, 182, 188, 192, 193, 193, 194, 205, 207, 211, 212, 219, 221, 225, 227, 230, 238, 238, 239, 242, 249, 251, 256, 256, 264, 264, 266, 280, 280, 286, 289, 292, 301, 354, 357, 363, 367, 374, 374, 380, 380, 388, 395, 405, 406, 443, 447, 457, 464, 468, 469, 480, 489, 512, 512, 513, 517, 527, 531, 534, 536, 547, 548, 555, 557, 567, 572, 573, 583, 596, 607, 609, 611, 721, 724, 734, 735, 924, 924, 931, 932, 999, 1001, 1013, 1018, 1026, 1030, 1033, 1041, 1053, 1056, 1063, 1066, 1088, 1088, 1094, 1107, 1117, 1123, 1132, 1135, 1159, 1165, 1167, 1212], "highest_longitudinal_frequency_at_gamma_cm-1": 1224, "frequencies_at_zone_boundary_cm-1": {"q = (0, 0, 1/2)": [63, 63, 66, 66, 98, 98, 99, 99, 114, 114, 123, 123, 129, 129, 140, 140, 143, 143, 149, 149, 151, 151, 160, 160, 170, 170, 178, 178, 185, 185, 191, 191, 200, 200, 203, 203, 210, 210, 223, 223, 228, 228, 232, 232, 234, 234, 245, 245, 255, 255, 263, 263, 275, 275, 284, 284, 292, 292, 313, 313, 354, 354, 366, 366, 375, 375, 384, 384, 387, 387, 410, 410, 440, 440, 462, 462, 468, 468, 484, 484, 511, 511, 515, 515, 530, 530, 536, 536, 547, 547, 560, 560, 573, 573, 579, 579, 601, 601, 611, 611, 722, 722, 735, 735, 920, 920, 936, 936, 1007, 1007, 1016, 1016, 1031, 1031, 1034, 1034, 1054, 1054, 1068, 1068, 1092, 1092, 1103, 1103, 1131, 1131, 1144, 1144, 1158, 1158, 1216, 1216], "q = (0, 1/2, 0)": [66, 66, 74, 74, 89, 89, 94, 94, 113, 113, 124, 124, 130, 130, 134, 134, 143, 143, 149, 149, 156, 156, 167, 167, 174, 174, 184, 184, 191, 191, 198, 198, 203, 203, 206, 206, 209, 209, 219, 219, 225, 225, 232, 232, 241, 241, 242, 242, 248, 248, 254, 254, 265, 265, 280, 280, 288, 288, 304, 304, 358, 358, 366, 366, 373, 373, 387, 387, 392, 392, 405, 405, 449, 449, 454, 454, 476, 476, 481, 481, 510, 510, 514, 514, 531, 531, 534, 534, 555, 555, 561, 561, 572, 572, 583, 583, 605, 605, 611, 611, 727, 727, 732, 732, 922, 922, 944, 944, 1000, 1000, 1015, 1015, 1028, 1028, 1039, 1039, 1058, 1058, 1062, 1062, 1088, 1088, 1104, 1104, 1131, 1131, 1143, 1143, 1164, 1164, 1199, 1199], "q = (1/2, 0, 0)": [71, 76, 79, 80, 84, 101, 103, 110, 111, 115, 118, 122, 126, 136, 136, 140, 140, 142, 146, 149, 157, 157, 166, 166, 171, 178, 183, 189, 189, 190, 190, 191, 192, 197, 202, 205, 214, 217, 218, 220, 223, 224, 224, 227, 232, 241, 241, 245, 250, 252, 256, 266, 266, 270, 278, 281, 284, 287, 295, 306, 347, 354, 369, 370, 380, 382, 385, 391, 393, 395, 406, 410, 442, 442, 453, 464, 466, 469, 479, 494, 505, 513, 514, 518, 529, 529, 534, 534, 550, 556, 559, 563, 568, 581, 581, 596, 598, 599, 609, 615, 719, 720, 735, 741, 926, 928, 933, 947, 1006, 1012, 1015, 1021, 1029, 1030, 1038, 1040, 1051, 1054, 1073, 1086, 1093, 1093, 1094, 1112, 1114, 1124, 1132, 1140, 1150, 1161, 1193, 1215], "q = (1/2, 0, 1/2)": [71, 71, 77, 77, 101, 101, 106, 106, 109, 109, 118, 118, 122, 122, 134, 134, 144, 144, 151, 151, 157, 157, 165, 165, 171, 171, 175, 175, 190, 190, 199, 199, 209, 209, 210, 210, 215, 215, 219, 219, 224, 224, 228, 228, 236, 236, 242, 242, 244, 244, 259, 259, 272, 272, 277, 277, 288, 288, 296, 296, 349, 349, 376, 376, 382, 382, 384, 384, 390, 390, 409, 409, 441, 441, 461, 461, 467, 467, 484, 484, 511, 511, 516, 516, 526, 526, 539, 539, 554, 554, 557, 557, 576, 576, 589, 589, 600, 600, 613, 613, 720, 720, 739, 739, 923, 923, 950, 950, 1001, 1001, 1016, 1016, 1029, 1029, 1037, 1037, 1053, 1053, 1069, 1069, 1090, 1090, 1106, 1106, 1120, 1120, 1137, 1137, 1161, 1161, 1209, 1209], "q = (1/2, 1/2, 0)": [73, 73, 88, 88, 100, 100, 108, 108, 111, 111, 113, 113, 126, 126, 131, 131, 151, 151, 156, 156, 156, 156, 162, 162, 175, 175, 181, 181, 188, 188, 198, 198, 203, 203, 209, 209, 213, 213, 214, 214, 225, 225, 227, 227, 236, 236, 238, 238, 246, 246, 257, 257, 270, 270, 278, 278, 286, 286, 293, 293, 358, 358, 373, 373, 382, 382, 385, 385, 391, 391, 412, 412, 446, 446, 456, 456, 472, 472, 484, 484, 506, 506, 516, 516, 529, 529, 534, 534, 550, 550, 561, 561, 570, 570, 579, 579, 609, 609, 609, 609, 727, 727, 735, 735, 927, 927, 938, 938, 1009, 1009, 1016, 1016, 1027, 1027, 1037, 1037, 1060, 1060, 1068, 1068, 1088, 1088, 1106, 1106, 1122, 1122, 1139, 1139, 1161, 1161, 1202, 1202], "q = (0, 1/2, 1/2)": [77, 77, 83, 83, 87, 87, 97, 97, 101, 101, 116, 116, 123, 123, 144, 144, 151, 151, 156, 156, 159, 159, 166, 166, 170, 170, 178, 178, 184, 184, 187, 187, 206, 206, 209, 209, 211, 211, 220, 220, 222, 222, 236, 236, 236, 236, 246, 246, 258, 258, 261, 261, 266, 266, 273, 273, 288, 288, 304, 304, 357, 357, 363, 363, 379, 379, 383, 383, 396, 396, 403, 403, 446, 446, 450, 450, 478, 478, 479, 479, 509, 509, 515, 515, 533, 533, 533, 533, 554, 554, 562, 562, 576, 576, 580, 580, 604, 604, 608, 608, 727, 727, 732, 732, 924, 924, 934, 934, 1007, 1007, 1015, 1015, 1031, 1031, 1034, 1034, 1060, 1060, 1063, 1063, 1090, 1090, 1105, 1105, 1135, 1135, 1139, 1139, 1161, 1161, 1202, 1202], "q = (1/2, 1/2, 1/2)": [80, 80, 91, 91, 93, 93, 98, 98, 110, 110, 113, 113, 125, 125, 138, 138, 146, 146, 150, 150, 160, 160, 165, 165, 178, 178, 180, 180, 190, 190, 197, 197, 207, 207, 207, 207, 211, 211, 216, 216, 223, 223, 229, 229, 235, 235, 241, 241, 244, 244, 256, 256, 265, 265, 282, 282, 288, 288, 293, 293, 361, 361, 365, 365, 382, 382, 387, 387, 399, 399, 403, 403, 446, 446, 455, 455, 476, 476, 477, 477, 511, 511, 514, 514, 527, 527, 538, 538, 552, 552, 557, 557, 575, 575, 577, 577, 607, 607, 611, 611, 730, 730, 733, 733, 924, 924, 943, 943, 1001, 1001, 1015, 1015, 1029, 1029, 1036, 1036, 1061, 1061, 1062, 1062, 1088, 1088, 1109, 1109, 1126, 1126, 1132, 1132, 1163, 1163, 1205, 1205]}, "dispersion_cm-1": {"(ζ, 0, 0)": {"ζ = 0": [0, 0, 0, 78, 87, 98, 100, 108, 110, 116, 122, 131, 133, 136, 137, 141, 141, "…", 1135, 1159, 1165, 1187, 1212], "ζ = 1/4*": [41, 44, 72, 85, 88, 94, 99, 112, 114, 114, 119, 125, 130, 134, 137, "…", 1138, 1142, 1169, 1190, 1213], "ζ = 1/2": [71, 76, 79, 80, 84, 101, 103, 110, 111, 115, 118, 122, 126, 136, 136, "…", 1140, 1150, 1161, 1193, 1215]}, "(0, ζ, 0)": {"ζ = 0": [0, 0, 0, 78, 87, 99, 105, 108, 111, 113, 122, 131, 133, 136, 137, 141, 141, "…", 1135, 1159, 1167, 1196, 1212], "ζ = 1/4*": [37, 40, 62, 79, 86, 91, 97, 101, 107, 114, 125, 130, 132, 134, 135, "…", 1143, 1151, 1172, 1197, 1206], "ζ = 1/2": [66, 66, 74, 74, 89, 89, 94, 94, 113, 113, 124, 124, 130, 130, 134, 134, 143, 143, 149, 149, 156, 156, 167, 167, 174, 174, 184, 184, 191, 191, "…", 1104, 1104, 1131, 1131, 1143, 1143, 1164, 1164, 1199, 1199]}, "(0, 0, ζ)": {"ζ = 0": [0, 0, 0, 78, 87, 98, 101, 108, 110, 113, 122, 131, 133, 136, 137, 141, 141, "…", 1144, 1159, 1165, 1212, 1213], "ζ = 1/4*": [35, 35, 65, 77, 83, 98, 100, 102, 110, 117, 122, 123, 131, 135, 136, "…", 1149, 1153, 1164, 1214, 1215], "ζ = 1/2": [63, 63, 66, 66, 98, 98, 99, 99, 114, 114, 123, 123, 129, 129, 140, 140, 143, 143, 149, 149, 151, 151, 160, 160, 170, 170, 178, 178, 185, 185, "…", 1103, 1103, 1131, 1131, 1144, 1144, 1158, 1158, 1216, 1216]}}, "density_of_states": {"bin_width_cm-1": 100, "percent_of_modes": [5, 20, 20, 8, 8, 12, 3, 3, 0, 3, 11, 6, 1]}, "mean_frequency_cm-1": 480, "mean_frequency_by_element_cm-1": {"Sr": 119, "Fe": 200, "P": 642, "O": 519}, "debye_temperature_of_the_mean_frequency_K": 921, "widest_gap_cm-1": 179, "branch_groups": [{"branches": 60, "range_cm-1": [0, 331], "kinetic_energy_percent": {"O": 50, "Fe": 29, "P": 12}}, {"branches": 12, "range_cm-1": [346, 413], "kinetic_energy_percent": {"O": 87}}, {"branches": 8, "range_cm-1": [439, 494], "kinetic_energy_percent": {"O": 91}}, {"branches": 20, "range_cm-1": [505, 620], "kinetic_energy_percent": {"O": 75, "P": 24}}, {"branches": 4, "range_cm-1": [718, 741], "kinetic_energy_percent": {"P": 51, "O": 49}}, {"branches": 4, "range_cm-1": [920, 963], "kinetic_energy_percent": {"O": 81, "P": 19}}, {"branches": 8, "range_cm-1": [999, 1041], "kinetic_energy_percent": {"O": 86, "P": 14}}, {"branches": 16, "range_cm-1": [1050, 1224], "kinetic_energy_percent": {"O": 58, "P": 42}}], "zero_point_energy_meV_per_atom": 89.3, "vibrational_free_energy_meV_per_atom": {"50 K": 89, "100 K": 88, "200 K": 80, "298 K": 66, "600 K": -9, "1000 K": -161}, "vibrational_entropy_J_per_K_mol_atoms": {"50 K": 0.9, "100 K": 4.1, "200 K": 10.9, "298 K": 16.8, "600 K": 30.3, "1000 K": 41.9}, "isochoric_heat_capacity_J_per_K_mol_atoms": {"50 K": 2.4, "100 K": 6.9, "200 K": 13.0, "298 K": 16.5, "600 K": 21.6, "1000 K": 23.6}, "isochoric_specific_heat_at_298_K_J_per_g_K": 0.604, "mean_on_site_force_constant_N_per_m": {"Sr": 90, "Fe": 156, "P": 1015, "O": 356}, "rms_displacement_along_one_axis_at_298_K_Å": {"Sr": 0.093, "Fe": 0.078, "P": 0.068, "O": 0.089}, "rms_displacement_along_one_axis_at_0_K_Å": {"Sr": 0.043, "Fe": 0.043, "P": 0.04, "O": 0.057}, "rms_displacement_by_axis_at_298_K_Å": {"Sr": {"a": 0.081, "b": 0.104, "c": 0.086}, "Fe": {"a": 0.077, "b": 0.078, "c": 0.078}, "P": {"a": 0.068, "b": 0.071, "c": 0.066}, "O": {"a": 0.089, "b": 0.09, "c": 0.089}}}, "ground_state": {"method": "r²SCAN+U", "program": "dft", "energy_above_hull_meV_per_atom": 0, "magnetic_order": "antiferromagnetic"}, "notes_on_the_results": {"notes": ["The zone's boundary is listed only where a wave doubles the cell. The softest mode there has 34% of its kinetic energy on O, 26% on Sr, 22% on Fe and 18% on P. Sr moves furthest.", "The forces are those of its calculated antiferromagnetic order at 0 K."]}, "run_times": {"this_property": ["r²SCAN+U single point, 308 runs (spin-polarised): from 57 s (44 atoms, 48 k-points) to 4.6 min (88 atoms, 24 k-points) on 16 vCPUs (AMD EPYC), summing to 13 h.", "PBEsol+U single point, 3 runs (44 atoms, spin-polarised): from 27 s (3×3×3 k-mesh) to 58 s (80 k-points) on 16 vCPUs (AMD EPYC), summing to 2.0 min.", "PBEsol+U search for the lowest filling of the orbitals (44 atoms, 6 k-points, spin-polarised, light settings): 1.9 min on 4 vCPUs (AMD EPYC).", "PBEsol+U relaxation (44 atoms, 3×3×3 k-mesh, spin-polarised, 7 steps): 83 s on 16 vCPUs (AMD EPYC).", "PBEsol+U single point with band energies, 2 runs (44 atoms, 80 k-points, spin-polarised): 1.8 min (bands at 76 k-points) and 2.6 min (bands at 116 k-points) on 16 vCPUs (AMD EPYC).", "PBEsol+U DFPT permittivity and Born charges with their ground state (44 atoms, 3×3×3 k-mesh, 4×4×4 k-mesh for the field's response in a reduced basis, spin-polarised): 14 min on 16 vCPUs (AMD EPYC).", "phonopy, phonon spectrum and thermal properties from given force constants (44 atoms): 14 s on 4 vCPUs (AMD EPYC).", "phonopy, phonon density of states from given force constants (44 atoms): 5 s on 4 vCPUs (AMD EPYC).", "phonopy, phonon dispersion from given force constants (44 atoms): 2 s on 4 vCPUs (AMD EPYC).", "Together these used 218 vCPU-hours."]}}